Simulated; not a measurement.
{"formula": "Na3CrV3S8", "space_group": "R3m", "property": "magnetic ground state among collinear orders", "method": {"name": "r²SCAN", "program": "dft", "known_error": "On metals of V to Ni other than oxides and halides in our tests, it told rightly whether a magnet has a net moment or is an antiferromagnet in 82 of 96, made strong magnets' net moments 14% too large on average, and gave moments to 13 of 22 that have no magnetic order. Its competing phases and elements may have used any of our builds. Put on one zero, their energies agreed within 0.13 meV per atom in nine of ten, but about one magnetic run in fifty ended in another state."}, "notes": ["The moments are spins alone, and a site's is that within a sphere whose radius is about 0.4 of its atom's shortest bond.", "A label such as S1 counts that element's sites, in the structure's order.", "The polarisation is averaged over about 0.1 eV.", "Without a U, r²SCAN can turn an insulating sulfide or selenide with moments into a metal, as r²SCAN did GaV₄S₈ in our tests, though most such metals had no gap in HSE06 either.", "r²SCAN can give a metal moments that are too large, or that the real one lacks, and can choose the wrong order."], "caution": "Some of these results are doubtful; see the notes after them.", "structure": {"cell": {"a": 6.979, "c": 19.897}, "sites": [["Na", "9b", 0.1595, 0.8405, 0], ["Cr", "3a", 0, 0, 0.1691], ["V", "9b", 0.1541, 0.8459, 0.5003], ["S", "3a", 0, 0, 0.4258], ["S", "3a", 0, 0, 0.896], ["S", "9b", 0.1674, 0.8326, 0.237], ["S", "9b", 0.1671, 0.8329, 0.7698]], "relaxed_in": "r²SCAN", "starting_structure": "a calculated one from the Alexandria database"}, "values": {"magnetic_order": "ferromagnetic", "kind_of_order_is_decided_in_this_method": false, "net_moment_μB_per_formula_unit": 8.0, "magnetisation_T": 0.33, "site_moments_μB": {"Cr": 2.78, "V": 1.58, "S1": -0.08, "S2": -0.08, "S4": -0.08, "S3": -0.09}, "spin_polarisation_at_fermi_level_percent": 100, "whole_band_gap_of_the_insulating_spin_eV": 1.47, "list_of_orders_from_another_structure_or_filling": [{"order": "parallel spins", "energy_meV_per_magnetic_atom": 0}, {"order": "spins opposed in none of the Cr–V pairs at 3.51 Å, none of the V–V pairs at 3.51 Å and all of the Cr–V pairs at 6.93 Å", "energy_meV_per_magnetic_atom": 1.4}, {"order": "Cr opposed to V (spins opposed in all of the Cr–V pairs at 3.51 Å, none of the V–V pairs at 3.51 Å and all of the Cr–V pairs at 6.93 Å)", "energy_meV_per_magnetic_atom": 10.9}]}, "ground_state": {"method": "r²SCAN", "program": "dft", "energy_above_hull_meV_per_atom": 12}, "notes_on_the_results": {"notes": ["By their coarse meshes of k-points, the list's energies can be several meV off.", "The runs in the list of orders had another structure, spin state or filling of the orbitals than the ground state, so their energies don't measure the coupling of its spins.", "The crystal's relaxation began in space group R-3m with 15 atoms in the primitive cell, and didn't keep that symmetry.", "The magnetic order is undecided, since an order that lay near or below parallel spins in rougher runs has no final run on this structure. The values are for the lowest that has one.", "This is the lowest state found from 11 collinear starts. The list's distances and energies, per Cr or V atom, are from rougher runs with fewer k-points, on the structure to which parallel spins first relaxed. With the two compared states relaxed and with the full k-points, the best other state, with Cr opposed to V, lies 13.3 meV per Cr or V atom higher. The list leaves out further states, from +11.2 up.", "Parallel spins gain 35 meV per Cr or V atom by a distortion that changes the crystal's symmetry, to which an opposed order led.", "Another order, which lay 1.4 meV per Cr or V atom above parallel spins in the rougher runs, has no final run on this state's structure. So their lead may be smaller.", "It is a half-metal, with its gap in the minority spin."]}}